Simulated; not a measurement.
{"formula": "AgCdAlTe3", "space_group": "Cm", "property": "Seebeck coefficient against doping and temperature", "of": {"carriers": "holes"}, "method": {"name": "Boltzmann equation at a constant relaxation time, on r²SCAN's bands with spin–orbit coupling and without rVV10", "program": "The DFT code and BoltzTraP2 26.3.1", "known_error": "In our tests on 18 doped crystals with gaps under 1 eV in r²SCAN, it missed 76 measured coefficients by 24 μV/K in the median, and nine in ten by under 100."}, "notes": ["BoltzTraP2 interpolated the bands from 570 k-points that symmetry leaves distinct, and misses further points near the edges by about 1 meV.", "Each mass is that of one parabolic band with as many holes and the same conductivity or Seebeck coefficient. Those are of the holes alone, and count the undoped crystal's own among them.", "While one sign of carrier conducts, the coefficient depends on how the relaxation time changes with energy, and not on its length. The second set of values has scattering in proportion to the density of states, which in doped crystals missed measurements by more, nearly always falling short, and sometimes had the wrong sign.", "The highest power factor is sought among the dopings of 10¹⁷ to 10²¹ per cm³ that give the coefficient the carriers' own sign, and leave the Fermi level within 0.5 eV of the gap.", "Doping only moves the Fermi level in the static crystal's bands, which is crude at 10²¹ per cm³. Phonon drag and polarons are left out, and whether the crystal can be so doped or so heated isn't calculated.", "The remaining notes are on the crystal's structure and ground state.", "r²SCAN+rVV10 puts Cu's and Ag's filled d levels too high, so such a compound's gap is typically 0.6 to 1.1 eV too narrow, and can close."], "caution": "Some of these results are doubtful; see the notes after them.", "structure": {"cell": {"a": 14.828, "b": 4.427, "c": 6.434, "beta": 115.74}, "sites": [["Ag", "2a", 0, 0, 0], ["Cd", "2a", 0.3283, 0, 0.3257], ["Al", "2a", 0.6595, 0, 0.6421], ["Te", "2a", 0.1602, 0, 0.8833], ["Te", "2a", 0.5014, 0, 0.2558], ["Te", "2a", 0.8242, 0, 0.5899]], "relaxed_in": "r²SCAN+rVV10", "starting_structure": "a calculated one, made by putting other elements into a structure from the Materials Project or the Crystallography Open Database and relaxing it with the learned potential PET-OMat"}, "values": {"net_doping_per_cm3": [1e+18, 1e+19, 1e+20, 1e+21], "seebeck_coefficient_microvolt_per_K": {"300 K": [483, 294, 135, 23], "600 K": [586, 390, 200, 48], "900 K": [560, 435, 241, 72]}, "seebeck_coefficient_with_scattering_by_density_of_states_microvolt_per_K": {"300 K": [364, 182, 81, 4], "600 K": [506, 313, 148, 17], "900 K": [50, 368, 193, 36]}, "seebeck_coefficient_by_axis_microvolt_per_K": {"best conducting": {"300 K": [488, 298, 136, 23], "600 K": [588, 391, 201, 48], "900 K": [584, 436, 241, 71]}, "second": {"300 K": [476, 287, 130, 19], "600 K": [581, 384, 196, 36], "900 K": [524, 428, 234, 54]}, "third": {"300 K": [382, 194, 76, 65], "600 K": [556, 366, 222, 136], "900 K": [7, 492, 332, 187]}}, "conductivity_over_relaxation_time_1e18_per_ohm_m_s": {"300 K": [0.064, 0.62, 5.4, 35], "600 K": [0.052, 0.51, 4.8, 34], "900 K": [0.049, 0.45, 4.3, 32]}, "conductivity_over_relaxation_time_by_axis_1e18_per_ohm_m_s": {"best conducting": {"300 K": [0.15, 1.5, 13, 86], "600 K": [0.13, 1.3, 12, 83], "900 K": [0.12, 1.1, 11, 79]}, "second": {"300 K": [0.035, 0.34, 2.8, 17], "600 K": [0.027, 0.26, 2.5, 16], "900 K": [0.025, 0.23, 2.2, 15]}, "third": {"300 K": [0.004, 0.033, 0.12, 1.9], "600 K": [0.0017, 0.017, 0.13, 2.2], "900 K": [0.0032, 0.017, 0.16, 2.7]}}, "undoped_seebeck_coefficient_microvolt_per_K": {"600 K": -377, "900 K": -250}, "undoped_seebeck_coefficient_with_scattering_by_density_of_states_microvolt_per_K": {"600 K": -723, "900 K": -477}, "undoped_seebeck_coefficient_by_axis_microvolt_per_K": {"best conducting": {"600 K": -162, "900 K": -144}, "second": {"600 K": -520, "900 K": -322}, "third": {"600 K": -795, "900 K": -558}}, "undoped_conductivity_over_relaxation_time_1e18_per_ohm_m_s": {"600 K": 0.00074, "900 K": 0.024}, "undoped_conductivity_over_relaxation_time_by_axis_1e18_per_ohm_m_s": {"best conducting": {"600 K": 0.0012, "900 K": 0.044}, "second": {"600 K": 0.00057, "900 K": 0.016}, "third": {"600 K": 0.00043, "900 K": 0.011}}, "undoped_carriers_of_each_sign_per_cm3": {"600 K": 3500000000000000.0, "900 K": 1.4e+17}, "fermi_level_below_the_valence_band_top_eV": {"300 K": [-0.07, -0.01, 0.08, 0.32], "600 K": [-0.21, -0.09, 0.04, 0.31], "900 K": [-0.38, -0.2, -0.01, 0.29]}, "conductivity_mass_in_electron_masses": {"300 K": [0.44, 0.45, 0.52, 0.8], "600 K": [0.55, 0.55, 0.58, 0.83], "900 K": [0.62, 0.63, 0.65, 0.88]}, "seebeck_mass_in_electron_masses": {"300 K": [0.92, 0.97, 1.1, 0.76], "600 K": [1.0, 1.0, 1.0, 0.81], "900 K": [0.99, 0.99, 0.98, 0.82]}, "highest_power_factor_over_relaxation_time_1e10_W_per_m_K2_s": {"300 K": 9.8, "600 K": 20, "900 K": 29}, "doping_at_that_power_factor_per_cm3": {"300 K": 9e+19, "600 K": 2e+20, "900 K": 2e+20}, "seebeck_coefficient_at_that_power_factor_microvolt_per_K": {"300 K": 142, "600 K": 165, "900 K": 173}, "gap_of_these_bands_eV": 0.88}, "ground_state": {"method": "r²SCAN+rVV10", "program": "dft", "energy_above_hull_meV_per_atom": 20, "magnetic_order": "none"}, "notes_on_the_results": {"notes": ["The undoped crystal's own electrons and holes change the coefficient by 10 μV/K or more up to 10¹⁸ per cm³ at 900 K, and the second set's often at heavier doping and lower temperature too. Those values hang on the gap, and on giving electrons and holes the same relaxation time. r²SCAN usually makes a gap too narrow. HSE06 gives these bands a gap of 1.22 eV.", "The bands have a gap of 0.88 eV, against a gap of 0.95 eV without spin–orbit coupling.", "Within 0.3 eV of their top, the valence bands have maxima at Γ (one valley).", "The undoped values hang on the gap, and the coefficient above all on the assumption that electrons and holes have the same relaxation time. At 600 K they hold only for a perfect crystal, since a real one's defects can outnumber so few carriers. At 300 K the gap is too wide for the sums to give them.", "The values without an axis are for grains of all orientations side by side. In so low a symmetry the axes are the conductivity's principal ones, which are found anew at each doping and temperature. It can conduct under 5% as well along the third as it does at best, so the coefficient there is of little use, and a few carriers of the other sign can set it."]}, "run_times": {"this_property": ["r²SCAN single point, 2 runs (6 atoms): 5 s (48 k-points) and 29 s (192 k-points) on 4 vCPUs.", "r²SCAN single point with band energies (6 atoms, 135 k-points, bands at 164 k-points): 17 s on 16 vCPUs (Intel Xeon).", "r²SCAN single point with band energies (6 atoms, 135 k-points, bands at 21 k-points): 22 s on 4 vCPUs (Intel Xeon Platinum 8488C).", "r²SCAN+SOC single point with band energies, 4 runs (6 atoms, 120 k-points): from 24 s (bands at 60 k-points) to 63 s (bands at 132 k-points) on 16 vCPUs (AMD EPYC), summing to 2.8 min.", "BoltzTraP2, band interpolation and Boltzmann transport (6 atoms, 10 bands, 570 irreducible k-points): 25 s on 4 vCPUs (AMD EPYC).", "BoltzTraP2, band interpolation and search for valleys (6 atoms, 10 bands, 570 irreducible k-points): 20 s on 4 vCPUs (AMD EPYC).", "Together these used 57 vCPU-minutes."]}}